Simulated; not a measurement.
{"formula": "RbSn2Br5", "space_group": "I4/mcm", "property": "the gap and the moments in a hybrid functional", "method": {"name": "a hybrid functional, starting from the crystal as relaxed in r²SCAN+rVV10", "program": "dft", "settings": {"hybrid": "B3LYP"}, "run_in": "B3LYP", "as_run": ["The DFT code calculated the crystal as relaxed in r²SCAN+rVV10, with no atom moved, in B3LYP, which has 20% exact exchange at every range, with parameters fitted to molecules."], "in_general": "Bands and any moments are made self-consistent in the hybrid from the ground state's magnetic order, with atoms held and without spin–orbit coupling. The less a crystal screens, the more exact exchange it needs. In our tests against 125 nonmagnetic solids' measured gaps, HSE06 was mostly nearer where PBE0 gave under 5 eV, which averaged 0.5 too wide. PBE0 was nearer above. Beyond 6.5 eV both fell short. The DFT code gives the levels and the moments, and our own scripts find the band edges among them."}, "notes": ["The DFT code calculated the crystal as relaxed in r²SCAN+rVV10, with no atom moved, in B3LYP, which has 20% exact exchange at every range, with parameters fitted to molecules."], "structure": {"cell": {"a": 8.355, "c": 14.604}, "sites": [["Rb", "4a", 0, 0, 0.25], ["Sn", "8h", 0.1777, 0.6777, 0], ["Br", "4c", 0, 0, 0], ["Br", "16l", 0.1605, 0.6605, 0.364]], "relaxed_in": "r²SCAN+rVV10", "starting_structure": "a calculated one from the Materials Project"}, "values": {"band_gap_by_B3LYP_in_eV": 3.48}, "notes_on_the_results": {"notes": ["Band gap (B3LYP): 3.48 eV, indirect, from a point near k = (0.3, 0.3, 1) to the zone-boundary point k = (0, 0, 1). The least direct gap is 3.70 eV, at a point near k = (0.04, 0.03, 0.98). r²SCAN+rVV10's own gap is 2.54 eV, and its least direct gap is 2.77 eV. Here k is in the reciprocal axes of the conventional cell."]}, "run_times": {"this_calculation": ["B3LYP single point with band energies (16 atoms, 16 k-points, bands at 4 k-points): 37 s on 16 vCPUs (AMD EPYC)."]}}